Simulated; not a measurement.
{"formula": "Eu3Ag2In9", "space_group": "Immm", "property": "magnetic ground state among collinear orders", "method": {"name": "r²SCAN", "program": "dft", "known_error": "On compounds whose moments are Eu's in our tests, it told rightly whether a magnet has a net moment or is an antiferromagnet in 40 of 65, gave a net moment to 25 of the 51 antiferromagnets, and gave moments to all 6 that have no magnetic order. Its competing phases and elements may have used one too. Put on one zero, their energies agreed within 0.13 meV per atom in nine of ten, but about one magnetic run in fifty ended in another state."}, "notes": ["The moments are spins alone, and a site's is that within a sphere whose radius is about 0.4 of its atom's shortest bond.", "A label such as Eu1 counts that element's sites, in the structure's order.", "r²SCAN puts Eu's filled 4f levels too high, which narrows the gap of a compound of divalent Eu or closes it, and its volume can be 5% too small.", "r²SCAN can choose the wrong magnetic order in a metal."], "caution": "Some of these results are doubtful; see the notes after them.", "values": {"magnetic_order": "antiferromagnetic", "kind_of_order_is_decided_in_this_method": false, "net_moment_μB_per_formula_unit": 0.0, "site_moments_μB": {"Eu1": [6.94, -6.94], "Eu2": [6.9, -6.9]}, "list_of_orders": [{"order": "the ground state's order (spins opposed in none of the Eu1–Eu2 pairs at 4.20 Å, none of the Eu1–Eu1 pairs at 4.79 Å, all of the Eu2–Eu2 pairs at 5.52 Å and half at 6.04 Å)", "energy_meV_per_magnetic_atom": -1.7}, {"order": "parallel spins", "energy_meV_per_magnetic_atom": 0}, {"order": "spins opposed in half of the Eu1–Eu2 pairs at 4.20 Å, none of the Eu1–Eu1 pairs at 4.79 Å, all of the Eu2–Eu2 pairs at 5.52 Å and all at 6.04 Å", "energy_meV_per_magnetic_atom": 0.8}, {"order": "spins opposed in all of the Eu1–Eu2 pairs at 4.20 Å, all of the Eu1–Eu1 pairs at 4.79 Å, none of the Eu2–Eu2 pairs at 5.52 Å and half at 6.04 Å", "energy_meV_per_magnetic_atom": 1.3}]}, "structure": {"cell": {"a": 4.789, "b": 10.713, "c": 13.919}, "sites": [["Eu", "2a", 0, 0, 0], ["Eu", "4i", 0, 0, 0.3018], ["Ag", "4h", 0, 0.1807, 0.5], ["In", "2d", 0.5, 0, 0.5], ["In", "8l", 0, 0.2845, 0.1416], ["In", "8l", 0, 0.3667, 0.3492]], "relaxed_in": "r²SCAN", "starting_structure": "a calculated one from the Open Quantum Materials Database"}, "ground_state": {"method": "r²SCAN", "program": "dft", "energy_above_hull_meV_per_atom": 0}, "notes_on_the_results": {"notes": ["By their coarse meshes of k-points, the list's energies can be several meV off.", "The magnetic order is undecided, since the lowest states are too close to rank with confidence. One of them has a net moment of 21.1 μB per formula unit, and the values are for another. Spins are parallel out to 4.79 Å, and opposed in all of the Eu2–Eu2 pairs at 5.52 Å and in half at 6.04 Å. The spins form (011) layers 2.6 to 3.4 Å apart, three up and three down.", "This is the lowest state found from 11 collinear starts. The list's distances and energies, per Eu, are from rougher runs with fewer k-points, on the structure relaxed from parallel spins. With the full k-points, and relaxed only where that promised a gain, this state lies 2.9 meV per Eu below parallel spins. Relaxing this order promised next to no gain, so its structure is the one to which the parallel start relaxed. The list leaves out further states, from +1.6 up."]}}